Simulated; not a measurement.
{"material": "amorphous Zn₅₂Ga₃₈Si₁₀ oxide", "nominal_atomic_percent": {"Ga": 16.59, "O": 56.33, "Si": 4.37, "Zn": 22.71}, "how_its_cells_were_made": "The learned potential PET-MAD-S 1.6 cooled 6 melts of about 96 atoms (starting temperature 2900 to 3300 K) at 63 to 73 K/ps, with its pressure corrected to DFT's, to 45% of their starting temperature, and then to 300 K in a few ps. VASP, in r²SCAN+rVV10 without spin, then relaxed each glass's atoms and volume at 0 K. Springs kept the hot anions from pairing. So fast a quench leaves more disorder than a real glass has, and the composition may really crystallise or unmix.", "cells": 6, "density": {"method": "The volume that VASP's r²SCAN+rVV10 gave after the learned potential's quench.", "known_error": "It was 4% from the measured density (root mean square) in 45 oxide glasses and dense films.", "g_per_cm3": 5.06}, "thermal_conductivity": {"method": "Calculated by the harmonic theory of Allen and Feldman, in r²SCAN+rVV10 without spin, by our plane-wave PAW DFT code. That relaxed each cell's atoms again at its volume, to 0.003 eV/Å, and found its force constants by perturbation theory, at 500 eV and Γ. They were interpolated to 4×4×4 wavevectors, with the long-ranged forces of the Born charges. A mode's diffusivity sums its couplings to the others by the heat flux, and we gave that sum's delta function a Gaussian's standard deviation of 1.1 meV, which is four spacings of the lower half of the modes. The modes have Bose–Einstein statistics, and the structure is frozen at every temperature. Anharmonicity, the long free paths of sound waves, any electrons' heat and a film's interfaces are left out.", "known_error": "It usually reads low, and it failed its check on films. For about 55 bulk oxide glasses at room temperature, it gave a median 0.8 of the measured value, and 0.65 to 1.1 for eight in ten. About a quarter of those were measured as diffusivities, which we multiplied by our own heat capacities. For 19 oxide and nitride films the median was 0.8 too, but that range was 0.5 to 1.6, and it predicted the changes between one laboratory's films no better than assuming none. In–Zn and In–Ga–Zn oxides read 0.45 to 0.75, and no oxide of Hf or Zr could be checked. Other temperatures are nearly unchecked, and the cold values can be much lower still, as Si₃N₄'s was at 100 K.", "numerical_tests": "In tests on three to fourteen oxide cells each, other k-points, a higher cutoff or HSE06 moved the value at 300 K by under 2%. Twice the atoms moved Al₂O₃'s by 2%, and SiO₂'s by −1 ± 8%. VASP's force constants, with our own sum, agreed within 3% in two cells.", "at_300_k_w_per_m_k": 0.748, "its_standard_error_over_the_cells": 0.009, "by_cell_at_300_k_w_per_m_k": {"1": 0.75, "2": 0.757, "3": 0.742, "4": 0.774, "5": 0.757, "6": 0.712}, "thermal_diffusivity_at_300_k_mm2_per_s": 0.29, "by_temperature_w_per_m_k": {"100 K": 0.45, "150 K": 0.576, "200 K": 0.657, "250 K": 0.711, "300 K": 0.748, "400 K": 0.794, "500 K": 0.819, "600 K": 0.834}}, "minimum_thermal_conductivity": {"method": "Cahill and Pohl's formula, for comparison, with the speeds of sound from Voigt's averages of VASP's r²SCAN+rVV10 elastic constants. For those a learned potential proposed how the ions follow a strain.", "known_error": "For about 75 oxides and nitrides, the value at 300 K was a median 1.0 times the measured one, and 0.7 to 1.6 for eight in ten. Such cells' Young's moduli average about a fifth under the measured ones, so the speeds are probably a tenth low.", "longitudinal_and_transverse_speeds_km_per_s": [5.16, 2.65], "at_300_k_w_per_m_k": 0.98, "at_high_temperature_w_per_m_k": 1.1}, "thermodynamics": {"method": "Our harmonic sums over the same r²SCAN+rVV10 modes of our DFT code, at constant volume.", "known_error": "They weren't checked against measurements. They leave out anharmonicity, expansion, the glass transition and the configurational entropy.", "heat_capacity_j_per_g_k": {"100 K": 0.229, "150 K": 0.329, "200 K": 0.407, "250 K": 0.466, "300 K": 0.51, "400 K": 0.568, "500 K": 0.602, "600 K": 0.623}, "vibrational_entropy_at_300_k_j_per_k_and_mole_of_atoms": 20.7, "zero_point_energy_mev_per_atom": 69.2}, "vibrations": {"method": "Our sums over the same harmonic r²SCAN+rVV10 modes and Allen–Feldman diffusivities of our DFT code, with the cells pooled. A participation ratio is 1 where all atoms share a mode's energy equally.", "known_error": "They weren't checked against measurements. In four cells of various glasses, VASP's wavenumbers agreed within about 5 cm⁻¹ (root mean square). So small a cell describes the lowest band poorly, and overstates a localised mode's participation ratio.", "columns": ["per cent of the modes", "their mean diffusivity in mm²/s", "per cent of the conductivity at 300 K", "their mean participation ratio at Γ", "per cent of the infrared intensity at Γ, by the Born charges of every cell"], "by_wavenumber_per_cm": {"0 to 100": [10.2, 0.522, 24.3, 0.28, 1.1], "100 to 200": [21.9, 0.386, 37.2, 0.37, 5.3], "200 to 300": [15.6, 0.274, 17.6, 0.4, 9.3], "300 to 400": [11.6, 0.174, 7.4, 0.3, 13.4], "400 to 500": [10.2, 0.149, 4.8, 0.22, 18.8], "500 to 600": [11.0, 0.171, 5.0, 0.2, 17.6], "600 to 700": [8.6, 0.141, 2.7, 0.14, 11.4], "700 to 800": [5.0, 0.07, 0.6, 0.06, 5.8], "800 to 900": [2.1, 0.035, 0.1, 0.04, 4.6], "900 to 1000": [3.1, 0.059, 0.2, 0.05, 9.6], "1000 to 1100": [0.7, 0.087, 0.1, 0.03, 3.1]}}, "dielectric_response": {"method": "Perturbation theory in r²SCAN+rVV10 by our DFT code, on a shifted 2×2×2 mesh, with the ions' part from the harmonic modes at Γ. One soft mode can dominate that part in a cell, so these are medians over every cell.", "known_error": "These weren't themselves checked against measurements. In 356 oxide cells both constants were a median 2% above those of a method in VASP, whose static constant erred by about 25% against measured oxides. That one was 1.6 to 1.8 times too high for five of nine films with much La or Zr, and only 0.4 to 0.6 of the four highest measured constants, those of Nb₂O₅, SrTa₂O₆, LaLuO₃ and a bismuth borate.", "electronic_dielectric_constant": 3.58, "static_dielectric_constant": 11.3, "mean_born_charges_e": {"Ga": 2.86, "O": -1.94, "Si": 3.2, "Zn": 2.12}}, "run_times": ["r²SCAN+rVV10 relaxation, perturbation theory with a field and Allen–Feldman sums in our DFT code, 6 runs (96 to 99 atoms): 373 to 621 s each on 16 vCPUs (AMD EPYC)."]}